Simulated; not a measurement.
{"material": "ScRh3", "structure_type": "space group Pm-3m", "space_group": "Pm-3m (221)", "method": "Plane-wave PAW DFT, on a perfect, fully ordered crystal. r²SCAN, PBEsol and RPBE each relaxed it at 0 K within its space group, and searched its primitive cell for a lower electronic or magnetic state. Each keeps its own lattice. The main method is r²SCAN, whose lattice and moments any further method takes, with no such search. Spin–orbit coupling is left out unless it's named. Each film or square line is a flawless single crystal at 295 K, with the bulk's bands, and with walls that are assumed to scatter every electron diffusely. Grain boundaries, liners, surface states and confinement are left out, so the narrowest widths only show that model's limit. It's solved in the relaxation-time approximation, in which each state takes the transport time of the nearest patch of the Fermi surface in the bulk's full Boltzmann solution for scattering by phonons. A mean is over 192 evenly spread orientations, as for long grains in series.", "lab_check": "This model passed its lab check on elemental metals' films. With diffuse faces the main method differed from 16 measured rises in resistivity of thin single-crystal films, of 6 elemental metals and nearly all from one laboratory, by 39% on average (12 too low), where our limit for passing is 50%, and gave about half of the one magnet's. It differed from 12 less certain values by a factor of 1.5 on average. An earlier study of this model missed a stricter limit on more films. Lines are unchecked. No compound has a firm check.", "conventional_cell_by_method": {"r²SCAN": {"a_A": 3.8966}, "PBEsol": {"a_A": 3.8716}, "RPBE": {"a_A": 3.956}}, "primitive_cell_in_r²SCAN": {"vectors_A": [[3.8966, 0.0, 0.0], [0.0, 3.8966, 0.0], [0.0, 0.0, 3.8966]], "fractional_sites": [["Sc", 0.0, 0.0, 0.0], ["Rh", 0.0, 0.5, 0.5], ["Rh", 0.5, 0.0, 0.5], ["Rh", 0.5, 0.5, 0.0]]}, "largest_difference_from_a_fuller_solution_on_the_Cartesian_axes_at_5_to_20_nm_percent": {"r²SCAN": 0.3, "PBEsol": 0.3, "RPBE": 0.3, "r²SCAN with spin–orbit coupling": 0.2}, "widths_nm": [2, 3, 4, 5, 7, 10, 15, 20, 30, 50], "mean_resistivity_uohm_cm": {"r²SCAN": {"bulk": 14.1, "film": [32.3, 26.7, 23.8, 22.0, 19.8, 18.1, 16.7, 16.0, 15.3, 14.8], "line": [51.8, 39.5, 33.3, 29.5, 25.1, 21.8, 19.2, 17.8, 16.5, 15.5]}, "PBEsol": {"bulk": 13.8, "film": [31.0, 25.7, 22.9, 21.2, 19.1, 17.5, 16.2, 15.6, 15.0, 14.5], "line": [49.4, 37.8, 31.9, 28.3, 24.1, 21.0, 18.5, 17.3, 16.1, 15.1]}, "RPBE": {"bulk": 16.2, "film": [34.9, 29.2, 26.1, 24.2, 22.0, 20.2, 18.8, 18.1, 17.4, 16.9], "line": [54.6, 42.1, 35.8, 31.9, 27.4, 24.0, 21.3, 20.0, 18.7, 17.6]}, "r²SCAN with spin–orbit coupling": {"bulk": 15.3, "film": [34.0, 28.3, 25.2, 23.3, 21.1, 19.3, 18.0, 17.3, 16.6, 16.0], "line": [53.7, 41.2, 34.9, 31.0, 26.5, 23.1, 20.5, 19.1, 17.8, 16.8]}}, "least_and_most_of_the_orientations_tried_in_r²SCAN_uohm_cm": {"film": {"5 nm": [20.3, 23.0], "10 nm": [17.3, 18.5], "20 nm": [15.7, 16.2]}, "line": {"5 nm": [27.6, 31.4], "10 nm": [21.0, 22.6], "20 nm": [17.5, 18.3]}}, "by_top_face_in_r²SCAN_uohm_cm": {"(001), with the current along [100]": {"film": {"5 nm": 22.9, "10 nm": 18.5, "20 nm": 16.2}, "line": {"5 nm": 31.2, "10 nm": 22.6, "20 nm": 18.2}}, "(001), with the current at right angles to [100]": {"film": {"5 nm": 22.9, "10 nm": 18.5, "20 nm": 16.2}, "line": {"5 nm": 31.2, "10 nm": 22.6, "20 nm": 18.3}}, "(110), with the current along [001]": {"film": {"5 nm": 22.3, "10 nm": 18.3, "20 nm": 16.1}, "line": {"5 nm": 31.2, "10 nm": 22.5, "20 nm": 18.2}}, "(110), with the current at right angles to [001]": {"film": {"5 nm": 20.3, "10 nm": 17.3, "20 nm": 15.7}, "line": {"5 nm": 29.1, "10 nm": 21.6, "20 nm": 17.8}}, "(111), with the current along [10-1]": {"film": {"5 nm": 21.5, "10 nm": 17.9, "20 nm": 15.9}, "line": {"5 nm": 29.2, "10 nm": 21.7, "20 nm": 17.8}}, "(111), with the current at right angles to [10-1]": {"film": {"5 nm": 21.5, "10 nm": 17.9, "20 nm": 15.9}, "line": {"5 nm": 29.2, "10 nm": 21.6, "20 nm": 17.7}}}, "mean_resistivity_of_a_10_nm_line": {"range_across_methods_as_percent_of_their_mean": 13.0, "over_copper's_in_the_same_functional": {"r²SCAN": 2.68, "PBEsol": 2.61, "RPBE": 2.76, "r²SCAN with spin–orbit coupling": 2.85}}, "mean_resistivity_of_a_5_nm_line": {"range_across_methods_as_percent_of_their_mean": 12.0, "over_copper's_in_the_same_functional": {"r²SCAN": 2.03, "PBEsol": 1.97, "RPBE": 2.07, "r²SCAN with spin–orbit coupling": 2.14}}, "run_times": ["r²SCAN relaxation of the crystal, with a search for lower electronic states, in the DFT code (4 atoms): 21 s on 32 vCPUs (AMD EPYC).", "PBEsol relaxation of the crystal, with a search for lower electronic states, in the DFT code (4 atoms): 44 s on 32 vCPUs (Intel Xeon).", "RPBE relaxation of the crystal, with a search for lower electronic states, in the DFT code (4 atoms): 32 s on 32 vCPUs (Intel Xeon).", "r²SCAN phonons and phonon-limited resistivity, in the DFT code (4 atoms): 422 s on 32 vCPUs (AMD EPYC).", "PBEsol phonons and phonon-limited resistivity, in the DFT code (4 atoms): 335 s on 32 vCPUs (Intel Xeon).", "RPBE phonons and phonon-limited resistivity, in the DFT code (4 atoms): 215 s on 32 vCPUs (AMD EPYC).", "r²SCAN with spin–orbit coupling phonons and phonon-limited resistivity, in the DFT code (4 atoms): 916 s on 32 vCPUs (AMD EPYC)."]}